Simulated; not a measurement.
{"formula": "ZrVGa", "space_group": "Pnma", "property": "altermagnetism and spin splitting", "method": {"name": "r²SCAN", "program": "dft", "known_error": "Its classing of a given order agreed with a second analysis for all 137 antiferromagnets in our tests, so it is as sure as the calculated order and structure."}, "notes": ["In the calculated order, spins are opposed in half of the V–V pairs at 2.71 Å and in all at 3.60 Å. The real crystal's pattern can be another.", "The remaining notes are on the crystal's structure and ground state.", "r²SCAN can give a metal moments that are too large, or that the real one lacks, and can choose the wrong order.", "r²SCAN's large moments on V made several metals' volumes over 5% too large in our tests."], "caution": "The crystal's structure or ground state is in some doubt; see the notes after the results.", "values": {"is_altermagnet": false, "largest_spin_moment_within_a_sphere_μB": 1.65, "best_other_order_less_best_altermagnet_meV_per_magnetic_atom": -97}, "structure": {"cell": {"a": 7.026, "b": 3.596, "c": 8.365}, "sites": [["Zr", "4c", 0.051, 0.25, 0.1679], ["V", "4c", 0.1215, 0.25, 0.5648], ["Ga", "4c", 0.2515, 0.25, 0.867]], "relaxed_in": "r²SCAN", "starting_structure": "a calculated one from the Alexandria database"}, "ground_state": {"method": "r²SCAN", "program": "dft", "energy_above_hull_meV_per_atom": 28, "magnetic_order": "antiferromagnetic"}, "notes_on_the_results": {"notes": ["It isn't an altermagnet, since a translation takes one spin's atoms to the other's, which makes the two spins' bands the same at every k-point. Of the orders that were searched, the best altermagnet lies 97 meV per V higher. That compares the best order of each sort on the structure and k-points of the search's rougher runs, and so leaves out what each gains by relaxing.", "The remaining notes are on the crystal's structure and ground state.", "In its magnetic order, a distortion strains the crystal by up to 0.2% and shifts atoms by up to 0.01 Å, which is averaged out in the structure that is given."]}}